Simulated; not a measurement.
{"formula": "Na2Pt(OH)6", "space_group": "P-3", "property": "lattice thermal conductivity", "of": {"temperature_K": 600}, "method": {"name": "the phonons' Boltzmann equation with three-phonon, four-phonon and isotope scattering, and wave-like tunnelling between branches, on forces from r²SCAN+rVV10", "program": "The DFT code, phono3py 4.13 and FourPhonon 1.3, with our own scripts for the force constants", "known_error": "In our tests near 300 K, some in PBEsol, crystals that were too anharmonic for this method or had imaginary modes came out at 0.3 to 4 times the measured value."}, "notes": ["Wavevectors q are in the reciprocal axes of the conventional cell.", "The values leave out spin–orbit coupling.", "The remaining notes are on the crystal's structure and ground state.", "In our tests on compounds of Rh, Ir, Pd, Pt or Au with oxygen or a halogen, the gap in r²SCAN+rVV10 was typically 30 to 50% narrower than HSE06's, which may itself be too wide."], "caution": "Some of these results are doubtful; see the notes after them.", "structure": {"cell": {"a": 5.758, "c": 4.545}, "sites": [["Na", "2d", "1/3", "2/3", -0.056], ["Pt", "1a", 0, 0, 0], ["O", "6g", 0.0216, 0.3025, 0.247], ["H", "6g", 0.1479, 0.3325, 0.4057]], "relaxed_in": "r²SCAN+rVV10", "starting_structure": "a measured one, of the deuterated compound, from the Crystallography Open Database"}, "values": {"conductivity_W_per_m_K": null}, "ground_state": {"method": "r²SCAN+rVV10", "program": "dft", "energy_above_hull_meV_per_atom": 0, "magnetic_order": "none"}, "notes_on_the_results": {"notes": ["The conductivity isn't settled, since the calculation gives its phonons a mean width of 23.5% of their frequencies, counting none as over 100%, which is too wide for the method, whose limit is 8%. That width may be the method's error, since the crystal has stiff bonds, with phonons up to 3608 cm⁻¹, and where such bonds swing, as in a molecular ion, this method can overstate four-phonon scattering. Without four-phonon scattering, whose calculated rates are unsure once they are so high, the mean width would be 4.5%. The fitted force constants give no imaginary phonon.", "Much of the heat would pass by tunnelling between modes, which this method overestimates in a crystal of weakly bound layers, chains or molecules. The solution itself came to 2.11 W/(m K), as a mean over directions. That and the figures below may be far off, and count as no values. In our tests, crystals that were too anharmonic mostly came out at 0.4 to 0.9 times their measured conductivities, but CuI at 4 times. The force constants were fitted to the forces in 92 randomly displaced supercells, with Born charges found by perturbation theory with r²SCAN.", "By direction, the solution came to 1.96 W/(m K) in the plane of a and b, and 2.41 along c. The lowest isn't settled, since much of it is tunnelling between modes, which this method overestimates across weakly bound layers or chains.", "The heat capacity is 3.57 MJ/(m³ K). In displacements as large as classical thermal motion's, the cubic forces are 27% of the harmonic ones. The strongest bonds set that figure, which says little of a loosely held atom. Over all the modes, most of which carry little heat, the phonons' widths are on average 23.5% of their frequencies, and would be 4.5% without four-phonon scattering. Four-phonon collisions make 36% of the scattering of those that carry the heat.", "Half of the heat is carried by phonons below 51 cm⁻¹, and nine tenths below 163, in a spectrum that reaches 3608 and whose widest gap runs from 1200 to 3469. Half is carried by free paths of over 6.6 nm, in modes that hold 0.90% of the heat capacity. Half is carried by phonons that are faster than 2.2 km/s, and half by those that live longer than 2.7 ps. These medians follow whichever modes still carry the heat, so more scattering can raise them.", "By frequency, in steps of 25 cm⁻¹ from zero, the shares of the heat are 10, 39, 25, 7, 2, 4, 3, 3 and 1%, with 5% above 225. By branch, counted from the lowest at each wavevector, the first 6 carry 30, 24, 28, 5, 2 and 3%, and the other 39 together 9%.", "These are the 8 modes with the largest shares of the heat on this mesh of 539 wavevectors, each with its number of equivalent wavevectors, its frequency, speed and lifetime, and their joint share: branch 3 at q = (1/7, 0, 0), ×6, 39 cm⁻¹, 3.8 km/s, 7.7 ps, 8.0%; branch 1 at q = (1/7, 0, 0), ×6, 20 cm⁻¹, 2.1 km/s, 20 ps, 6.2%; branch 3 at q = (1/7, 0, 1/11), ×6, 46 cm⁻¹, 3.6 km/s, 3.7 ps, 2.8%; branch 3 at q = (0, 0, 1/11), ×2, 24 cm⁻¹, 3.6 km/s, 13 ps, 2.7%; branch 2 at q = (0, 1/7, 1/11), ×6, 27 cm⁻¹, 2.3 km/s, 8.2 ps, 2.5%; branch 1 at q = (0, 1/7, 1/11), ×6, 26 cm⁻¹, 2.3 km/s, 8.1 ps, 2.4%; branch 2 at q = (1/7, 0, 0), ×6, 25 cm⁻¹, 2.6 km/s, 4.8 ps, 2.4%; branch 3 at q = (0, 1/7, 1/11), ×6, 45 cm⁻¹, 3.6 km/s, 3.0 ps, 2.2%. The modes nearest Γ also stand for the longer waves that the mesh misses, so their shares, and those of the lowest frequencies, depend on the mesh. The four-phonon rates are sampled at random, so the lifetime and share of a mode that is scattered mostly that way can be far off.", "It would be 34% higher without four-phonon scattering, the same with one isotope of each element, and the same by relaxation times, which treat every collision as resisting the flow. Tunnelling between modes gives 53% of it, or 1.1 W/(m K), which is left out of the shares of the heat above. Our own correction for the longest sound waves, which phono3py's mesh samples poorly, gives 7% of the conductivity. In grains of 100 nm, whose walls scatter every phonon, it is 2.00 W/(m K), or 95% as much. That includes 1.1 W/(m K) of tunnelling, which was calculated again with the walls' scattering added to the modes' widths. Of the heat in those grains, tunnelling aside, half is carried below 57 cm⁻¹ and nine tenths below 176, and the lowest three branches carry 79%. Tunnelling isn't calculated again for the mean values without four-phonon scattering and with one isotope of each element, but is held at 1.1 W/(m K).", "By the fitted force constants, the lowest optical mode at Γ is 115 cm⁻¹, with 49% of its kinetic energy on Na and 47% on O; and the lowest mode of the waves that double the cell, at M, is 56 cm⁻¹, with 65% of its kinetic energy on Pt and 26% on O. A mode can be low because its atoms are heavy, so these shares needn't show which atom is held most loosely.", "At 600 K its phonons are strongly damped. Heat then also shifts their frequencies, which is left out, and can change the value by a third or more. The widths and the four-phonon share may be too high, and the conductivity too low, since the crystal has stiff bonds, with phonons up to 3608 cm⁻¹, and where such bonds swing, as in a molecular ion, this method can overstate four-phonon scattering. Hydrogen's zero-point motion is large, and its effect on the force constants is left out. In our test, r²SCAN gave LiH 1.5 times its measured conductivity, and NaH 3 times a pressed pellet's.", "A separate calculation of its harmonic spectrum, by frozen waves, found no imaginary mode at its own wavevectors.", "The remaining notes are on the crystal's structure and ground state.", "Its volume ends 7% smaller than in the measured structure from which it began. The calculation leaves out thermal and zero-point expansion."]}, "run_times": {"this_property": ["Drawing of randomly displaced supercells: 2 s on 4 vCPUs (AMD EPYC).", "r²SCAN+rVV10 single point, 94 runs: from 5 s (60 atoms, 2×2×2 k-mesh) to 13 s (75 atoms, 12 k-points) on 16 vCPUs, summing to 12 min.", "r²SCAN+rVV10 single point, 2 runs (45 atoms, 9 k-points): 10 to 13 s each on 4 vCPUs (AMD EPYC).", "r²SCAN DFPT permittivity and Born charges with their ground state (15 atoms, 80 k-points, further k-points of its own for the field's response): 9 s on 16 vCPUs (AMD EPYC).", "phono3py and FourPhonon, phonon Boltzmann transport with three-phonon scattering and randomly sampled four-phonon processes, after a fit of force constants to given forces (15 atoms, 539 three-phonon q-points): 3.6 min on 16 vCPUs (AMD EPYC).", "Together these used 4.2 vCPU-hours."]}}